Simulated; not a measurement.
{"property": "capture of carriers at a defect's level", "host": "α-Al₂O₃", "formula": "Al2O3", "space_group": "R-3c", "defect": "C on a site of Al next to Ga on a site of Al", "symbol": "C_Al–Ga_Al", "level": "(+1/0)", "series": ["Capture at the levels of C_Al–Ga_Al in α-Al₂O₃", "Capture at the (+1/0) level of C_Al in α-Al₂O₃, alone and with a neighbouring defect", "Capture at the (+1/0) level of Ga_Al in α-Al₂O₃, alone and with a neighbouring defect"], "method": "Every value is calculated by DFT, and not measured, in our plane-wave PAW DFT code. Each is under its method's name: the screened hybrid HSE06; DD-r²SCAN, which is r²SCAN with a share of 1/ε∞ = 0.322 of unscreened exact exchange; the middle-range hybrid HISS; or plain r²SCAN, whose gap is too narrow. The cell has 190 sites, on r²SCAN's lattice, with one mean-value k-point and smooth cutoffs centred on 510 eV (HSE06 and HISS) and 540 eV (DD-r²SCAN and r²SCAN). Each charge's start came from a search of many sites, shapes and spins in r²SCAN and HSE06, on an earlier build. HSE06 relaxed those starts. To find two states that a downhill path joins, one charge's structure is then given the other charge and relaxed. Each method relaxed both states at those spins, and followed each along the line through the minima, with closed shells kept unpolarised. Lower electronic states were searched for at both minima's structures, and not at the other points. The points take a looser SCF tolerance than the default, which moved a test's energy by under 0.2 meV. Where the carrier leaves its orbital on the defect, the difference of the two curves is extended as a straight line. Levels have Kumagai and Oba's correction (Phys. Rev. B 89, 195205), and count from that method's own band edges. The ions beyond the cell are added, as a second vibration that a point charge displaces, to the relaxation energies, Huang–Rhys factors, light, barriers and cross-sections. Cross-sections follow Alkauskas, Yan and Van de Walle (Phys. Rev. B 90, 075202), on each method's anharmonic curves. All take HSE06's electron–phonon coupling with the bands within 26 meV of the edge, uncorrected for the cell's charge, and a point charge's Sommerfeld factor at HSE06's harmonic mean mass. That analysis is by our own code. There is no spin–orbit coupling, dispersion term, vibrational entropy or narrowing of the gap by vibrations.", "lab_check": {"result": "This kind missed most of the marks that were set before it was compared with measurements. Only its levels passed. The figures are HSE06's, mostly for Si, Ge and GaN, and no gate oxide or silicon nitride was checked.", "levels": "Passed in HSE06 and DD-r²SCAN, and missed in the other two. 55 of 57 were found, and missed by 0.13 eV on average (10% of the gap), and by up to 0.67. DD-r²SCAN's missed by 0.13, HISS's by 0.18 and r²SCAN's by 0.28. Differences within a host missed by 0.14 eV, which is 90% of their mean size, though those over 0.2 eV had the right sign in 93% of pairs. The only three in oxides (Ga₂O₃ and ZnO) were all about 0.4 eV too shallow (34 to 71% of their depth). HSE06's gaps of GaN and AlN are 8% too narrow, and the other hybrids' 5 to 16% too wide. Oxides' gaps may be further off.", "relaxation_energies": "Missed. 20 were too large by 0.17 eV on average (53% of the measured mean), as an offset and not a factor, and the other hybrids' were larger still. In GaN about 0.07 eV of that comes from how the measured ones are defined. Changes within a host were good to 28%, and those over 0.1 eV had the right sign in 96% of pairs. Ten phonon energies were 37% too low, largely as they leave out the ions beyond the cell.", "light": "Missed. All 16 energies were too low, by 0.45 eV on average (17%; DD-r²SCAN's missed by 12% and HISS's by 11%) and by up to 1.3 in ZnO, though changes over 0.2 eV within a host all had the right sign. Ten widths in GaN were within 11% on average, but their order was unreliable.", "cross_sections": "Missed badly. 30 of 44 got a value. The 16 that release under three times their relaxation energy were off by a median factor of 10, and by up to 10⁵. The other 14 were off by a median factor of about 6,000, and by up to 10¹⁰ or more, nearly all too low, as were all 7 at attractive centres.", "barriers": "Missed. The cross-sections' own had a value for only 11, which missed by 0.02 eV on average, or as much as their size. Of the 16 classical barriers on the curves, 8 were under 0.1 eV, and the rest were 0.12 to 2.3 eV. So a high barrier or a small cross-section here doesn't show that the real capture is slow."}, "known_error": "A random sample, of 69 levels of 25 defects, was repeated in HSE06 in a cell about twice as large, at one k-point. In gaps over 2 eV the levels moved by 0.3% of the gap on average, the relaxation energies by 1.5% of their mean and the barriers by 5% of theirs. In narrower gaps those were 1.3%, 7% and 27%, the last mostly in a few cases. Cross-sections typically moved under twofold, but at worst by over 10⁵ (in Ge). By the later, fuller set of those repeats, about one in nine distances between the minima, and one in seven Huang–Rhys factors, moved by 10% or more. Searching 26 crossings in all coordinates changed their barriers by about 20% of their mean, and lowered 5 by over 0.1 eV. In a small cell, VASP's HSE06 repeated 172 sums of the two relaxation energies to 0.3% of their mean in the wider gaps, and to 0.5% in the narrower. In one more it ended in another electronic state, and was 55% higher. A barrier that rests on an extended curve is rough. Searching 61 defects again, with three times the random moves, found a lower state at 7 of their 183 stable charges (4%).", "definitions": "Q is the mass-weighted distance along the straight line from the higher charge's minimum (x = 0) to the lower's (x = 1). A charge's relaxation energy is its energy at the other's structure above its own minimum. Its phonon energy is from the cell's curvature along Q about that minimum, and its Huang–Rhys factor counts the phonons in its relaxation. A barrier on the curves is the least classical energy at which the two states meet, with the carrier at its band's edge. Tunnelling or a crossing off the line can make a real activation energy far lower, and a repulsive centre's field adds to it. Marcus's is (released − λ)²/4λ, for the mean relaxation energy λ, where the two are within twofold. A capture is inverted if it releases more than the final charge's relaxation energy. Light's energies are vertical ones, between the level and that band's edge. They're given where they lie in the gap and both charges keep the carrier on the defect, and don't show that it glows. A width is at half height, for a Gaussian. It takes one vibration along the line for all those in the cell, and so is narrower than they would give wherever soft and stiff ones both take part. A cross-section is for direct capture by many phonons alone, into one final structure, and is the coefficient over √(3kT/m), with the density-of-states mass. It leaves out capture through excited or hydrogen-like states, other vibrations, Auger capture and light, so a real one can be far larger. The carrier is taken to be in its band, though many oxides trap holes by themselves. A host's atom between the sites, with an empty site beside it, has sometimes just swung aside by about 1 Å, with its bonds whole. A small v is a vacancy.", "notes_with_values_in_HSE06_unless_they_name_another_method": ["Some of these results are doubtful; see the notes after them."], "band_gap_eV": {"HSE06": 8.11, "DD-r²SCAN": 10.15, "HISS": 9.45, "r²SCAN": 7.15}, "level_above_valence_band_eV": {"HSE06": 4.78, "DD-r²SCAN": 5.75, "HISS": 5.4, "r²SCAN": 3.86}, "distance_between_the_minima_u½Å": {"HSE06": 1.67, "DD-r²SCAN": 1.68, "HISS": 1.66, "r²SCAN": 1.67}, "longest_move_of_an_atom_Å": {"HSE06": 0.25, "DD-r²SCAN": 0.25, "HISS": 0.24, "r²SCAN": 0.25}, "part_of_each_relaxation_energy_from_ions_beyond_the_cell_eV": 0.39, "states": [{"charge": 1, "net_spin_μB": 0, "structure_in_HSE06": "One C lies 0.89 Å from a 6-fold site of Al, with 3 O at 1.28 to 1.29 Å. One Ga lies on a 6-fold site of Al, with 5 O at 1.80 to 2.10 Å. Those two atoms are 3.13 Å apart.", "relaxation_energy_eV": {"HSE06": 2.28, "DD-r²SCAN": 2.45, "HISS": 2.41, "r²SCAN": 2.2}, "phonon_energy_meV": {"HSE06": 77, "DD-r²SCAN": 80, "HISS": 79, "r²SCAN": 76}, "Huang_Rhys_factor": {"HSE06": 28.0, "DD-r²SCAN": 29.0, "HISS": 29.0, "r²SCAN": 27.0}}, {"charge": 0, "net_spin_μB": 1, "structure_in_HSE06": "One C lies between the sites, with 3 O at 1.38 to 1.39 Å. One Ga lies on a 6-fold site of Al, with 6 O at 1.80 to 2.23 Å. A 6-fold site of Al is empty, 1.14 Å from the C and 2.71 Å from the Ga. Those two atoms are 3.17 Å apart.", "relaxation_energy_eV": {"HSE06": 1.79, "DD-r²SCAN": 1.93, "HISS": 1.89, "r²SCAN": 1.76}, "phonon_energy_meV": {"HSE06": 72, "DD-r²SCAN": 75, "HISS": 74, "r²SCAN": 71}, "Huang_Rhys_factor": {"HSE06": 23.0, "DD-r²SCAN": 24.0, "HISS": 24.0, "r²SCAN": 23.0}}], "electron_capture": {"reaction": "C_Al–Ga_Al(+1) + e⁻ → C_Al–Ga_Al(0)", "centre": "attractive", "energy_released_eV": {"HSE06": 3.34, "DD-r²SCAN": 4.4, "HISS": 4.05, "r²SCAN": 3.29}, "Marcus's_barrier_eV": {"HSE06": 0.21, "DD-r²SCAN": 0.55, "HISS": 0.42, "r²SCAN": 0.22}, "emitted_light_eV": {"HSE06": 1.54, "DD-r²SCAN": 2.46, "HISS": 2.16, "r²SCAN": 1.53}, "its_width_at_0_K_eV": {"HSE06": 0.73, "DD-r²SCAN": 0.77, "HISS": 0.77, "r²SCAN": 0.73}, "absorbed_light_that_frees_the_carrier_eV": {"HSE06": 5.62, "DD-r²SCAN": 6.85, "HISS": 6.46, "r²SCAN": 5.5}, "doubts_on_the_cross_section": "An attractive centre often captures much faster through its hydrogen-like states.", "direct_multiphonon_cross_section_at_300_K_cm²": {"HSE06": 1.6e-17, "DD-r²SCAN": 2e-22, "HISS": 1.7e-20, "r²SCAN": 1.8e-17}, "its_range_among_the_hybrids_in_decades": 4.9, "in_HSE06": {"coupling_eV_per_u½Å": 0.081, "coupling_taken_at": "C_Al–Ga_Al(0)", "Sommerfeld_factor_at_300_K": 10.0, "coefficient_at_300_K_cm³_per_s": 3.1e-10, "cross_section_cm²": {"150 K": 2.5e-17, "450 K": 2.1e-17}, "its_activation_energy_near_300_K_eV": 0.0}}, "hole_capture": {"reaction": "C_Al–Ga_Al(0) + h⁺ → C_Al–Ga_Al(+1)", "centre": "neutral", "energy_released_eV": {"HSE06": 4.78, "DD-r²SCAN": 5.75, "HISS": 5.4, "r²SCAN": 3.86}, "Marcus's_barrier_eV": {"HSE06": 0.92, "DD-r²SCAN": 1.45, "HISS": 1.23, "r²SCAN": 0.44}, "emitted_light_eV": {"HSE06": 2.49, "DD-r²SCAN": 3.3, "HISS": 2.99, "r²SCAN": 1.65}, "its_width_at_0_K_eV": {"HSE06": 0.99, "DD-r²SCAN": 1.04, "HISS": 1.04, "r²SCAN": 0.95}, "absorbed_light_that_frees_the_carrier_eV": {"HSE06": 6.57, "DD-r²SCAN": 7.68, "HISS": 7.29, "r²SCAN": 5.62}, "doubts_on_the_cross_section": "With the coupling at C_Al–Ga_Al(0) instead, HSE06 gives 1.3e-23 cm².", "direct_multiphonon_cross_section_at_300_K_cm²": {"HSE06": 3.5e-22, "DD-r²SCAN": "under 1e-24", "HISS": 9.1e-24, "r²SCAN": 2.3e-19}, "in_HSE06": {"coupling_eV_per_u½Å": 0.0058, "coupling_taken_at": "C_Al–Ga_Al(+1)", "Sommerfeld_factor_at_300_K": 1.0, "coefficient_at_300_K_cm³_per_s": 2.8e-15, "cross_section_cm²": {"150 K": 2.4e-22, "450 K": 1e-21}, "its_activation_energy_near_300_K_eV": 0.05}}, "agreement_between_methods": {"the_level_lies": {"in the gap's upper half": "HSE06, DD-r²SCAN, HISS and r²SCAN"}, "the_lower_barrier_on_the_curves_is": {"the electron's": "HSE06", "the hole's": "DD-r²SCAN, HISS and r²SCAN"}, "the_electron's_capture_is": {"inverted": "HSE06, DD-r²SCAN, HISS and r²SCAN"}, "the_hole's_capture_is": {"inverted": "HSE06, DD-r²SCAN, HISS and r²SCAN"}, "range_of_λ_among_the_hybrids_as_percent_of_its_mean": 7}, "atoms_in_HSE06": {"orbital_that_takes_the_carrier": "By Löwdin's projections at x = 0.5 and one k-point, which can make like atoms differ, it has 57% on C1 (mostly p), 9% on O1 (mostly p), 9% on O2 (mostly p) and 9% on O3 (mostly p), and 1% on the half of the atoms that is furthest from the defect.", "bonds_and_near_distances_that_change_most_Å_from_+1_to_0": ["O1–Ga1 2.362 → 2.226", "O3–Al2 2.304 → 2.173", "Al3–O2 2.309 → 2.178", "Al1–O1 2.265 → 2.149", "Al5–O3 2.263 → 2.149", "Al4–O2 2.254 → 2.143"], "columns": "atom | place at x = 0, in Å from the defect's middle | move to x = 1, in Å | moments at x = 0 and 1, in μB | Bader charges likewise", "nearest_atoms": ["C1 | 0.04 -1.36 0.76 | 0.00 0.00 0.25 | 0.00 0.53 | 2.40 1.64", "O1 | 0.68 -0.25 0.81 | 0.00 0.09 0.01 | 0.00 0.09 | -1.39 -1.39", "O4 | -0.76 -0.07 -1.57 | -0.01 -0.01 -0.02 | 0.00 0.00 | -1.55 -1.56", "O5 | -0.94 2.85 -1.47 | 0.01 -0.03 0.01 | 0.00 0.00 | -1.61 -1.62", "O7 | -1.42 1.40 0.76 | -0.01 -0.01 0.00 | 0.00 0.00 | -1.65 -1.65", "O8 | 0.77 2.57 0.76 | 0.01 0.01 0.00 | 0.00 0.00 | -1.65 -1.66", "Al1 | -0.01 1.47 2.11 | 0.01 -0.03 -0.02 | 0.00 0.01 | 2.58 2.58", "Al2 | 2.44 -2.65 -0.71 | -0.07 0.02 0.04 | 0.00 0.01 | 2.59 2.59", "Al3 | -2.29 -2.79 -0.72 | 0.05 0.05 0.04 | 0.00 0.01 | 2.59 2.59", "Al4 | -2.38 -2.80 2.11 | 0.02 0.03 -0.02 | 0.00 0.01 | 2.58 2.58", "Al5 | 2.49 -2.73 2.11 | -0.04 0.01 -0.02 | 0.00 0.01 | 2.58 2.58"]}, "curves_in_HSE06": {"columns": "x | Q in u½Å | the cell's energy in eV above its own minimum, of C_Al–Ga_Al(+1) | of C_Al–Ga_Al(0). Brackets mark a point that the curve leaves out, as one charge's electrons are changing their state there or before it, and a dash one that wasn't obtained.", "points": ["-1.16 | -1.94 | 2.592 | 5.106", "-0.85 | -1.41 | 1.395 | 3.861", "-0.55 | -0.92 | 0.598 | 2.881", "-0.27 | -0.45 | 0.141 | 2.069", "0.00 | 0.00 | 0.000 | 1.397", "0.25 | 0.42 | 0.124 | 0.847", "0.50 | 0.83 | 0.490 | 0.401", "0.75 | 1.25 | 1.086 | 0.105", "1.00 | 1.67 | 1.890 | 0.000", "1.29 | 2.15 | 3.044 | 0.151", "1.58 | 2.63 | 4.359 | 0.600", "1.89 | 3.14 | 5.867 | 1.389", "2.22 | 3.70 | (7.566) | 2.577"]}, "host_crystal": {"primitive_cell_Å": ["-4.7596 0.0000 0.0000", "2.3798 -4.1219 0.0000", "-2.3798 1.3740 4.3321"], "supercell_matrix": [[-2, -3, -1], [0, 2, -1], [3, 0, -1]], "nearest_image_Å": 12.7, "means_over_directions_in_r²SCAN": {"optical_permittivity": 3.1, "static_permittivity": 10.1, "mean_longitudinal_optical_phonon_meV": 108}, "masses_of_one_band_and_valley_in_HSE06": {"electron": {"density_of_states": 0.38, "harmonic_mean": 0.38}, "hole": {"density_of_states": 2.1, "harmonic_mean": 0.9}}}, "notes_on_the_results": {"notes_with_values_in_HSE06_unless_they_name_another_method": ["In C_Al–Ga_Al(0), C has left its site.", "C_Al–Ga_Al(0) is never the lowest charge (a negative U), by at least 0.01 eV: +1 and -1 are equal at 4.77 eV from the valence band's edge."]}, "run_times": ["HSE06 relaxation and search for lower electronic states in our DFT code, 3 runs (190 atoms): 20 to 30 s each on one H100.", "HSE06 in our DFT code: both charges' relaxations, the points of both curves, and the searches for lower electronic states (190 atoms): 144 s on one H100.", "HSE06 relaxation of the perfect supercell, and band edges in the primitive cell, in our DFT code (190 atoms): 22 s on one H200.", "HSE06 electron–phonon couplings with the band edges in our DFT code (190 atoms): 112 s on one H100.", "DD-r²SCAN in our DFT code: both charges' relaxations, the points of both curves, and the searches for lower electronic states (190 atoms): 192 s on one H100.", "DD-r²SCAN relaxation of the perfect supercell, and band edges in the primitive cell, in our DFT code (190 atoms): 14 s on one H200.", "HISS in our DFT code: both charges' relaxations, the points of both curves, and the searches for lower electronic states (190 atoms): 454 s on one H100.", "HISS relaxation of the perfect supercell, and band edges in the primitive cell, in our DFT code (190 atoms): 28 s on one H200.", "r²SCAN in our DFT code: both charges' relaxations, the points of both curves, and the searches for lower electronic states (190 atoms): 810 s on 32 vCPUs (AMD EPYC 9755).", "r²SCAN relaxation of the perfect supercell, and band edges in the primitive cell, in our DFT code (190 atoms): 12 s on 32 vCPUs (AMD EPYC)."]}